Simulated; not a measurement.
{"formula": "CaZrS3", "space_group": "Pnma", "property": "Seebeck coefficient against doping and temperature", "of": {"carriers": "electrons"}, "method": {"name": "Boltzmann equation at a constant relaxation time, on HSE06's bands with spin–orbit coupling, as our own script fitted them to its levels and r²SCAN's", "program": "The DFT code and BoltzTraP2 26.3.1", "known_error": "In our only tests with gaps over 1 eV in r²SCAN, on three oxides and TiCoSb, whose gaps reach 2.2 eV, it fell short of all 14 measured coefficients, typically by a third. Our checks add no k-points between the lines that a note describes, so a value can occasionally be off by several times what they show, above all where many bands cross near an edge, as in a supercell."}, "notes": ["Each mass is that of one parabolic band with as many electrons and the same conductivity or Seebeck coefficient.", "The values without an axis are for grains of all orientations side by side.", "While one sign of carrier conducts, the coefficient depends on how the relaxation time changes with energy, and not on its length. The second set of values has scattering in proportion to the density of states, which in doped crystals missed measurements by more, nearly always falling short, and sometimes had the wrong sign.", "The highest power factor is sought among the dopings of 10¹⁷ to 10²¹ per cm³ that give the coefficient the carriers' own sign, and leave the Fermi level within 0.5 eV of the gap.", "Doping only moves the Fermi level in the static crystal's bands, which is crude at 10²¹ per cm³. Phonon drag and polarons are left out, and whether the crystal can be so doped or so heated isn't calculated.", "The remaining notes are on the crystal's structure and ground state.", "The gap in r²SCAN is typically 20 to 30% too narrow, by our tests."], "values": {"net_doping_per_cm3": [1e+18, 1e+19, 1e+20, 1e+21], "seebeck_coefficient_microvolt_per_K": {"300 K": [-540, -354, -203, -59], "600 K": [-672, -475, -282, -104], "900 K": [-720, -522, -325, -136]}, "seebeck_coefficient_with_scattering_by_density_of_states_microvolt_per_K": {"300 K": [-378, -190, -73, -48], "600 K": [-546, -351, -184, -81], "900 K": [-636, -440, -254, -106]}, "seebeck_coefficient_by_axis_microvolt_per_K": {"a": {"300 K": [-527, -342, -201, -64], "600 K": [-675, -478, -287, -109], "900 K": [-725, -527, -330, -141]}, "b": {"300 K": [-563, -374, -207, -51], "600 K": [-669, -471, -276, -95], "900 K": [-712, -514, -316, -127]}, "c": {"300 K": [-535, -349, -201, -60], "600 K": [-672, -474, -283, -105], "900 K": [-721, -523, -326, -138]}}, "conductivity_over_relaxation_time_1e18_per_ohm_m_s": {"300 K": [0.05, 0.5, 4.8, 44], "600 K": [0.046, 0.46, 4.6, 42], "900 K": [0.044, 0.43, 4.3, 40]}, "conductivity_over_relaxation_time_by_axis_1e18_per_ohm_m_s": {"a": {"300 K": [0.062, 0.6, 5.6, 55], "600 K": [0.055, 0.55, 5.5, 53], "900 K": [0.053, 0.53, 5.3, 50]}, "b": {"300 K": [0.044, 0.45, 4.8, 40], "600 K": [0.044, 0.44, 4.4, 38], "900 K": [0.04, 0.4, 4.0, 35]}, "c": {"300 K": [0.044, 0.44, 4.2, 38], "600 K": [0.04, 0.4, 4.0, 37], "900 K": [0.038, 0.38, 3.7, 35]}}, "undoped_seebeck_coefficient_microvolt_per_K": {"900 K": -224}, "undoped_seebeck_coefficient_with_scattering_by_density_of_states_microvolt_per_K": {"900 K": 427}, "undoped_seebeck_coefficient_by_axis_microvolt_per_K": {"a": {"900 K": -661}, "b": {"900 K": 186}, "c": {"900 K": -356}}, "undoped_conductivity_over_relaxation_time_1e18_per_ohm_m_s": {"900 K": 3.1e-05}, "undoped_conductivity_over_relaxation_time_by_axis_1e18_per_ohm_m_s": {"a": {"900 K": 2.9e-05}, "b": {"900 K": 3.9e-05}, "c": {"900 K": 2.4e-05}}, "undoped_carriers_of_each_sign_per_cm3": {"900 K": 400000000000000.0}, "fermi_level_above_the_conduction_band_bottom_eV": {"300 K": [-0.07, -0.01, 0.07, 0.21], "600 K": [-0.23, -0.11, 0.01, 0.19], "900 K": [-0.42, -0.24, -0.06, 0.17]}, "conductivity_mass_in_electron_masses": {"300 K": [0.56, 0.57, 0.58, 0.63], "600 K": [0.61, 0.61, 0.61, 0.67], "900 K": [0.65, 0.65, 0.65, 0.7]}, "seebeck_mass_in_electron_masses": {"300 K": [1.4, 1.6, 2.1, 2.0], "600 K": [2.0, 2.0, 2.1, 1.9], "900 K": [1.9, 1.9, 1.9, 1.8]}, "highest_power_factor_over_relaxation_time_1e10_W_per_m_K2_s": {"300 K": 25, "600 K": 53, "900 K": 77}, "doping_at_that_power_factor_per_cm3": {"300 K": 3e+20, "600 K": 5e+20, "900 K": 7e+20}, "seebeck_coefficient_at_that_power_factor_microvolt_per_K": {"300 K": -136, "600 K": -161, "900 K": -169}, "gap_of_these_bands_eV": 2.0}, "structure": {"cell": {"a": 7.056, "b": 9.623, "c": 6.556}, "sites": [["Ca", "4c", 0.0921, 0.25, 0.4671], ["Zr", "4a", 0, 0, 0], ["S", "4c", 0.4648, 0.25, 0.6253], ["S", "8d", 0.1904, 0.5635, 0.683]], "relaxed_in": "r²SCAN", "starting_structure": "a calculated one from the Materials Project"}, "ground_state": {"method": "r²SCAN", "program": "dft", "energy_above_hull_meV_per_atom": 29, "magnetic_order": "none"}, "notes_on_the_results": {"notes": ["The bands are r²SCAN's, corrected by a fit to HSE06's own levels at 35 k-points. Near the edges the fit misses a point that is left out of it by about 2 meV, on average.", "The bands have a gap of 2.00 eV, against a gap of 1.53 eV in r²SCAN with spin–orbit coupling.", "Within 0.3 eV of their bottom, the conduction bands have minima at Γ (one valley), at the zone-boundary point k = (0.5, 0, 0.5) (one valley, shared by 2 bands, 0.07 eV higher), at Γ (one valley, 0.07 eV higher) and at Γ (one valley, 0.13 eV higher). Here k is in the reciprocal axes of the conventional cell. Valleys with a barrier of under 15 meV between them count as one. Where two bands cross, the interpolation can make the crossing look like a valley.", "The sums count the calculated bands' states within 1.2 eV of the band edges, with BoltzTraP2's limit on the Fermi function's argument (fd._FD_XMAX) set to 60. For the second set, our script finds the mean squared velocity at each energy in bins of 0.005 meV, on up to eight randomly shifted k-meshes.", "BoltzTraP2 interpolated the bands from 651 k-points that symmetry leaves distinct, and misses further points near the edges by about 1 meV. The crystal's lattice planes lie up to 9.6 Å apart, so each k-point near a band edge was put on a line of 12 across the zone, at right angles to those planes. As a check, the sums were repeated with lines of half as many, and with a Fourier series that is smoother from one line to the next, each time with other random shifts. That changes the given tables of Seebeck coefficients and conductivities by 2% or less, with a coefficient's size taken as at least 86 μV/K and at most 500.", "The undoped values hang on the gap, and the coefficient above all on the assumption that electrons and holes have the same relaxation time. At 900 K the two sets disagree even in its sign, so the bands alone don't settle it. At 900 K they hold only for a perfect crystal, since a real one's defects can outnumber so few carriers. At 300 and 600 K so few carriers cross the gap that they aren't given."]}, "run_times": {"this_property": ["r²SCAN+SOC single point with band energies, 13 runs (20 atoms, 24 k-points): from 15 s (bands at 4 k-points) to 2.3 min (bands at 80 k-points) on 16 vCPUs, summing to 14 min.", "Gaussian-process model of a hybrid's correction to the bands, 3 runs: 2 s each on 4 vCPUs (AMD EPYC), summing to 6 s.", "HSE06+SOC single point with band energies, 2 runs (20 atoms, 8 k-points, light settings): 2.7 min (bands at 12 k-points) and 3.8 min (bands at 18 k-points) on 32 vCPUs (AMD EPYC).", "BoltzTraP2, band interpolation and Boltzmann transport, 3 runs (20 atoms, 20 bands): from 19 s (568 irreducible k-points) to 27 s (651 irreducible k-points) on 4 vCPUs (AMD EPYC), summing to 65 s.", "BoltzTraP2, band interpolation and search for valleys (20 atoms, 20 bands, 253 irreducible k-points): 4 s on 4 vCPUs (AMD EPYC).", "Together these used 7.2 vCPU-hours."]}}